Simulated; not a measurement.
{"material": "amorphous SiO₂/largely crystalline HfO₂ with an oxide layer of 50% In and 50% Na", "family": "dipole layers between amorphous silica and largely crystalline hafnia", "design": {"dopant": "Na", "codopant": "In", "share": 50}, "added_cations_1e14_per_cm2": {"In": 3.63, "Na": 3.63}, "method": "Learned potentials made this structure. NEP89 quenched the two films, and PET-MAD relaxed them, and then, with every mass set to 25 u, melted the middle of the stack at 5000 K, held it at 3200 K for 4.5 ps, cooled it to 1400 K in 9 ps and then to 100 K, and relaxed it. r²SCAN at 500 eV (PAW, Γ point, dipole correction) then relaxed it for up to 12 steps, towards 0.12 eV/Å. Atoms tagged 0 stayed where the potentials put them, and those tagged 2 moved as one body. The undoped stacks' and crystalline oxides' values were calculated beforehand in the DFT code, with the same PAW files. A threshold shift is the vacuum step of a blank, which is the same stack with a layer of HfO₂, less this stack's.", "check_against_measurements": "This method missed its check: for six elements, differences between mean shifts were 0.32 V off, where 0.25 was allowed and predicting no change gives 0.44. That supports a large change's direction, and not its size. The other quantities are unchecked. No measured shift was compared for In. No measured shift was compared for Na.", "limits": "There is no silicon channel, gate metal or fixed charge, and the layer was put at the interface by hand. The potentials have no explicit long-range electrostatics. PET-MAD's energies favour large dipoles more than r²SCAN's do, so it probably exaggerates differences between layers. The slab's free faces can set its gap. The melt's height is fixed by an assumed volume for each oxide, which the added thickness mostly repeats.", "note": "This is one small glass. Its step scatters from glass to glass by 0.6 to 1.2 V, depending on the layer, so only the mean of many is a prediction. A state's shares are as the DFT code divides it among the atoms, and another division would give other shares.", "zero_of_the_shifts": "The blank only adds HfO₂ to HfO₂, which should shift nothing, yet its vacuum step lies 0.26 ± 0.05 V from that of the stack with no layer, for an unknown cause. So the zero of these shifts is unsure by about that much, and those from the blank were mostly more negative than the measured ones.", "threshold_shift_of_all_cells_V": {"mean": -0.918, "standard_error": 0.085, "cells": 128, "mean_from_the_stack_with_no_layer": -0.653}, "r2SCAN": {"vacuum_step_hafnia_less_silica_eV": -0.948, "slab_gap_eV": 3.773, "highest_filled_state_shares": {"O": 0.94, "Si": 0.01, "Hf": 0.03, "In": 0.01, "Na": 0.01}, "lowest_empty_state_shares": {"O": 0.57, "Si": 0.02, "Hf": 0.17, "In": 0.19, "Na": 0.05}, "threshold_shift_V": -0.448, "largest_force_left_eV_per_angstrom": 0.055, "dopants": {"In": {"effective_coordination_number": 4.47, "oxygen_bond_angstrom": 2.101, "share_of_its_oxygens_on_Si": 0.37, "share_of_its_oxygens_on_Hf": 0.74}, "Na": {"effective_coordination_number": 3.89, "oxygen_bond_angstrom": 2.391, "share_of_its_oxygens_on_Si": 0.59, "share_of_its_oxygens_on_Hf": 0.65}}, "Si_O_Si_bridges": 42, "oxygens_on_one_Si": 12, "O_O_bonds": 0}, "structure_from_the_learned_potentials": {"cell_angstrom": [10.5, 10.5, 29.0], "elements": "O O Si O Si O O O O O Si Si O O O O O O O Si O O Si O O O O O Si O O O O Si O Si O Si O O Si O O O Si O O O Si O Si Si Si Si Si O O O O O O O O O Si Si Si Si O Si O Si O O O Hf O O O O O O O Hf Hf O O O O O Hf Hf O O O O O O Hf Hf O O Hf O Hf O O Hf Hf O Hf Hf O O Hf O Hf O O Hf O O O O O O Hf O Hf O O Hf O O O Hf O Hf Hf O O Hf Hf O In O Na Na In O O O O In In O Na O Na O", "tags": "1110110010000111110001001100101010111010100110110100000000110000011111112122121211122221112122111121111112211221122212222121222211221112112221121111111111111111", "positions_angstrom": [[1.981, 2.643, 15.285], [10.249, 4.731, 9.712], [2.196, 0.517, 9.623], [2.556, 7.418, 8.866], [0.88, 9.426, 14.604], [6.692, 2.438, 13.05], [2.048, 0.667, 8.039], [3.734, 3.728, 6.105], [1.484, 9.615, 9.986], [0.396, 8.59, 7.821], [4.088, 7.032, 8.515], [5.14, 9.681, 6.986], [4.251, 5.845, 7.428], [4.57, 2.387, 14.523], [3.745, 4.667, 15.183], [9.898, 8.659, 14.564], [0.348, 7.317, 10.159], [0.064, 5.723, 12.25], [7.866, 5.01, 7.716], [4.957, 4.532, 6.79], [5.914, 10.472, 8.188], [8.165, 0.034, 9.557], [1.022, 4.642, 8.679], [4.654, 8.32, 7.725], [6.15, 1.561, 10.311], [6.45, 8.772, 10.334], [7.579, 8.41, 8.017], [7.849, 2.363, 8.456], [8.167, 2.859, 12.527], [9.134, 9.117, 5.944], [2.014, 0.675, 17.887], [1.551, 3.405, 7.767], [6.959, 4.372, 10.058], [1.189, 8.236, 9.169], [4.745, 0.882, 12.436], [10.107, 6.017, 10.746], [4.742, 8.444, 12.242], [7.139, 3.821, 8.536], [1.922, 3.424, 12.438], [9.204, 5.132, 5.573], [2.332, 3.228, 10.902], [6.347, 9.361, 5.911], [3.873, 10.435, 6.313], [2.187, 4.514, 9.875], [5.6, 1.437, 13.724], [7.524, 7.031, 5.83], [6.272, 6.381, 11.837], [1.605, 1.854, 10.342], [2.306, 0.413, 6.455], [3.759, 0.435, 10.065], [7.704, 5.474, 6.168], [7.001, 9.549, 9.011], [0.225, 5.644, 5.961], [2.143, 3.384, 6.225], [7.676, 8.526, 6.391], [5.615, 3.677, 8.006], [6.231, 4.824, 5.761], [2.024, 1.841, 5.722], [4.785, 6.807, 9.93], [8.529, 2.168, 11.09], [0.423, 7.21, 5.505], [0.58, 5.734, 7.554], [1.295, 9.807, 5.789], [1.266, 4.502, 5.396], [0.193, 8.676, 6.229], [5.527, 7.666, 11.104], [7.414, 5.401, 11.223], [7.703, 1.547, 9.869], [8.536, 6.414, 10.688], [4.682, 1.457, 10.914], [3.959, 2.92, 10.945], [3.517, 3.123, 15.535], [9.202, 6.878, 21.769], [9.823, 6.702, 17.074], [7.452, 9.63, 23.543], [5.705, 8.341, 23.163], [0.788, 8.279, 19.306], [2.207, 4.358, 21.579], [9.172, 4.587, 18.192], [3.956, 1.948, 23.602], [5.667, 0.336, 17.616], [5.607, 5.348, 17.536], [4.544, 3.014, 19.524], [9.209, 3.099, 23.167], [0.454, 0.514, 22.069], [5.71, 4.349, 21.582], [0.458, 1.948, 23.596], [0.695, 0.399, 15.198], [1.698, 9.467, 13.185], [3.872, 2.717, 17.057], [9.203, 8.342, 23.162], [9.252, 10.254, 19.303], [3.95, 9.632, 23.537], [7.454, 7.19, 23.59], [3.82, 0.615, 19.866], [1.761, 8.236, 15.316], [3.936, 5.749, 19.937], [3.331, 8.256, 18.776], [7.454, 5.758, 22.063], [5.541, 9.7, 15.969], [7.486, 0.514, 19.975], [4.622, 7.862, 15.531], [5.744, 1.281, 19.302], [9.467, 1.798, 18.616], [2.188, 9.739, 19.377], [3.951, 7.192, 23.589], [3.954, 4.387, 23.535], [2.849, 2.356, 18.674], [0.333, 4.86, 16.977], [0.45, 9.633, 23.534], [3.953, 5.761, 22.063], [8.814, 3.37, 19.608], [7.495, 5.563, 19.96], [7.458, 1.946, 23.604], [3.955, 0.514, 22.075], [0.456, 4.388, 23.53], [2.197, 6.697, 19.309], [5.708, 9.6, 21.585], [2.205, 6.88, 21.765], [5.709, 3.096, 23.17], [2.207, 1.628, 21.781], [0.513, 0.348, 20.042], [5.704, 6.874, 21.773], [7.306, 8.682, 15.852], [2.202, 9.604, 21.579], [9.207, 4.353, 21.58], [2.207, 3.1, 23.165], [5.707, 1.625, 21.788], [3.489, 8.486, 13.824], [9.333, 2.436, 13.506], [9.205, 1.628, 21.783], [7.456, 0.511, 22.076], [0.443, 5.728, 19.932], [9.767, 10.241, 17.278], [1.214, 3.254, 18.073], [2.203, 8.344, 23.158], [2.168, 5.826, 17.509], [5.641, 4.76, 19.38], [0.453, 5.763, 22.058], [7.459, 4.386, 23.538], [9.198, 9.603, 21.583], [0.342, 1.531, 16.862], [9.078, 8.48, 16.56], [0.455, 7.192, 23.585], [0.956, 6.778, 13.767], [0.485, 5.252, 15.019], [2.551, 1.099, 13.565], [8.029, 9.575, 13.595], [9.229, 6.692, 19.235], [8.461, 8.494, 18.629], [9.958, 3.145, 16.102], [6.485, 0.394, 14.567], [4.018, 10.217, 14.815], [4.03, 6.186, 16.507], [0.487, 3.478, 13.972], [8.006, 4.476, 12.406], [4.12, 4.852, 12.901], [2.915, 6.666, 13.295], [7.54, 3.857, 16.576], [6.952, 3.022, 19.052]]}, "structure_after_r2SCAN": {"cell_angstrom": [10.5, 10.5, 29.0], "elements": "O O Si O Si O O O O O Si Si O O O O O O O Si O O Si O O O O O Si O O O O Si O Si O Si O O Si O O O Si O O O Si O Si Si Si Si Si O O O O O O O O O Si Si Si Si O Si O Si O O O Hf O O O O O O O Hf Hf O O O O O Hf Hf O O O O O O Hf Hf O O Hf O Hf O O Hf Hf O Hf Hf O O Hf O Hf O O Hf O O O O O O Hf O Hf O O Hf O O O Hf O Hf Hf O O Hf Hf O In O Na Na In O O O O In In O Na O Na O", "tags": "1110110010000111110001001100101010111010100110110100000000110000011111112122121211122221112122111121111112211221122212222121222211221112112221121111111111111111", "positions_angstrom": [[2.262, 2.46, 15.253], [10.258, 4.721, 9.712], [2.219, 0.507, 9.622], [2.556, 7.418, 8.866], [1.043, 9.307, 14.616], [6.894, 2.243, 13.007], [2.048, 0.667, 8.039], [3.734, 3.728, 6.105], [1.49, 9.615, 9.984], [0.396, 8.59, 7.821], [4.088, 7.032, 8.515], [5.14, 9.681, 6.986], [4.251, 5.845, 7.428], [4.881, 2.19, 14.603], [4.011, 4.5, 15.151], [10.115, 8.417, 14.534], [0.344, 7.315, 10.149], [0.106, 5.711, 12.238], [7.866, 5.01, 7.716], [4.957, 4.532, 6.79], [5.914, 10.472, 8.188], [8.192, 0.017, 9.528], [1.022, 4.642, 8.679], [4.654, 8.32, 7.725], [6.213, 1.526, 10.321], [6.464, 8.764, 10.333], [7.579, 8.41, 8.017], [7.849, 2.363, 8.456], [8.308, 2.809, 12.487], [9.134, 9.117, 5.944], [2.3, 0.462, 17.825], [1.551, 3.405, 7.767], [6.972, 4.36, 10.057], [1.189, 8.236, 9.169], [4.817, 0.846, 12.413], [10.132, 6.008, 10.752], [4.778, 8.383, 12.251], [7.139, 3.821, 8.536], [2.056, 3.413, 12.426], [9.204, 5.132, 5.573], [2.397, 3.215, 10.876], [6.347, 9.361, 5.911], [3.873, 10.435, 6.313], [2.206, 4.508, 9.864], [5.8, 1.258, 13.67], [7.524, 7.031, 5.83], [6.303, 6.35, 11.833], [1.643, 1.851, 10.334], [2.306, 0.413, 6.455], [3.787, 0.411, 10.052], [7.704, 5.474, 6.168], [7.001, 9.549, 9.011], [0.225, 5.644, 5.961], [2.143, 3.384, 6.225], [7.676, 8.526, 6.391], [5.615, 3.677, 8.006], [6.231, 4.824, 5.761], [2.024, 1.841, 5.722], [4.806, 6.796, 9.917], [8.646, 2.177, 11.018], [0.423, 7.21, 5.505], [0.58, 5.734, 7.554], [1.295, 9.807, 5.789], [1.266, 4.502, 5.396], [0.193, 8.676, 6.229], [5.56, 7.633, 11.096], [7.443, 5.361, 11.235], [7.759, 1.535, 9.857], [8.557, 6.389, 10.712], [4.733, 1.422, 10.894], [4.023, 2.891, 10.88], [3.787, 2.96, 15.527], [9.498, 6.603, 21.724], [10.054, 6.452, 17.054], [7.749, 9.356, 23.498], [6.001, 8.067, 23.118], [1.065, 8.059, 19.302], [2.503, 4.083, 21.535], [9.451, 4.315, 18.186], [4.252, 1.673, 23.557], [5.926, 0.159, 17.564], [5.905, 5.11, 17.496], [4.823, 2.755, 19.513], [9.505, 2.825, 23.122], [0.75, 0.239, 22.024], [6.006, 4.075, 21.538], [0.754, 1.673, 23.551], [0.759, 0.301, 15.116], [1.862, 9.336, 13.206], [4.099, 2.604, 17.071], [9.499, 8.068, 23.117], [9.553, 9.97, 19.295], [4.246, 9.358, 23.492], [7.75, 6.916, 23.545], [4.106, 0.346, 19.83], [1.945, 8.211, 15.422], [4.224, 5.498, 19.893], [3.61, 8.015, 18.713], [7.75, 5.484, 22.018], [5.766, 9.525, 15.92], [7.78, 0.249, 19.933], [4.853, 7.68, 15.517], [6.032, 1.034, 19.278], [9.716, 1.517, 18.567], [2.482, 9.511, 19.306], [4.248, 6.918, 23.544], [4.25, 4.113, 23.49], [3.111, 2.129, 18.664], [0.611, 4.644, 16.977], [0.746, 9.359, 23.489], [4.249, 5.486, 22.018], [9.092, 3.085, 19.577], [7.766, 5.309, 19.922], [7.754, 1.671, 23.559], [4.251, 0.239, 22.03], [0.752, 4.114, 23.486], [2.484, 6.47, 19.295], [6.004, 9.326, 21.54], [2.501, 6.606, 21.72], [6.005, 2.822, 23.125], [2.503, 1.354, 21.736], [0.818, 0.13, 19.994], [6.0, 6.6, 21.728], [7.552, 8.502, 15.844], [2.498, 9.329, 21.534], [9.503, 4.078, 21.535], [2.503, 2.825, 23.12], [6.004, 1.35, 21.743], [3.611, 8.335, 13.898], [9.498, 2.424, 13.442], [9.501, 1.354, 21.738], [7.752, 0.237, 22.031], [0.732, 5.487, 19.882], [10.082, 9.947, 17.275], [1.461, 3.014, 18.086], [2.499, 8.07, 23.114], [2.44, 5.602, 17.497], [5.918, 4.498, 19.335], [0.75, 5.488, 22.013], [7.755, 4.112, 23.493], [9.494, 9.329, 21.538], [0.578, 1.303, 16.885], [9.307, 8.238, 16.567], [0.751, 6.918, 23.54], [1.005, 6.664, 13.806], [0.723, 5.072, 15.03], [2.76, 0.922, 13.587], [8.196, 9.221, 13.564], [9.486, 6.418, 19.209], [8.718, 8.235, 18.623], [10.24, 2.934, 16.092], [6.66, 0.113, 14.413], [4.194, 10.065, 14.854], [4.315, 5.985, 16.504], [0.709, 3.272, 14.022], [8.021, 4.416, 12.406], [4.129, 4.764, 12.876], [2.968, 6.547, 13.374], [7.8, 3.721, 16.55], [7.233, 2.769, 19.02]]}, "run_times": ["melt and quench of 2 cells with the learned potential PET-MAD, 64 runs (160 atoms): 1,886 to 6,805 s each on 4 vCPUs (AMD EPYC, Intel Xeon).", "r²SCAN relaxation, 128 runs (160 atoms): 115 to 591 s each on 16 vCPUs (AMD EPYC, Intel Xeon).", "HSE06 single point, 4 runs (160 atoms): 429 to 851 s each on 16 vCPUs (AMD EPYC, Intel Xeon)."]}